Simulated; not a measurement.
{"material": "amorphous SiO₂/largely crystalline HfO₂ with an oxide layer of 50% V and 50% Zr", "family": "dipole layers between amorphous silica and largely crystalline hafnia", "design": {"dopant": "V", "codopant": "Zr", "share": 50}, "added_cations_1e14_per_cm2": {"V": 3.63, "Zr": 3.63}, "method": "Learned potentials made this structure. NEP89 quenched the two films, and PET-MAD relaxed them, and then, with every mass set to 25 u, melted the middle of the stack at 5000 K, held it at 3200 K for 4.5 ps, cooled it to 1400 K in 9 ps and then to 100 K, and relaxed it. r²SCAN at 500 eV (PAW, Γ point, dipole correction) then relaxed it for up to 12 steps, towards 0.12 eV/Å. Atoms tagged 0 stayed where the potentials put them, and those tagged 2 moved as one body. The undoped stacks' and crystalline oxides' values were calculated beforehand in the DFT code, with the same PAW files. A threshold shift is the vacuum step of a blank, which is the same stack with a layer of HfO₂, less this stack's.", "check_against_measurements": "This method missed its check: for six elements, differences between mean shifts were 0.32 V off, where 0.25 was allowed and predicting no change gives 0.44. That supports a large change's direction, and not its size. The other quantities are unchecked. No measured shift was compared for V. No measured shift was compared for Zr.", "limits": "There is no silicon channel, gate metal or fixed charge, and the layer was put at the interface by hand. The potentials have no explicit long-range electrostatics. PET-MAD's energies favour large dipoles more than r²SCAN's do, so it probably exaggerates differences between layers. The slab's free faces can set its gap. The melt's height is fixed by an assumed volume for each oxide, which the added thickness mostly repeats.", "note": "This is one small glass. Its step scatters from glass to glass by 0.6 to 1.2 V, depending on the layer, so only the mean of many is a prediction. A state's shares are as the DFT code divides it among the atoms, and another division would give other shares.", "zero_of_the_shifts": "The blank only adds HfO₂ to HfO₂, which should shift nothing, yet its vacuum step lies 0.26 ± 0.05 V from that of the stack with no layer, for an unknown cause. So the zero of these shifts is unsure by about that much, and those from the blank were mostly more negative than the measured ones. This layer's mean shift is negative from the blank and positive from the stack with no layer, so the calculation doesn't show which way it moves a threshold.", "threshold_shift_of_all_cells_V": {"mean": -0.211, "standard_error": 0.069, "cells": 127, "mean_from_the_stack_with_no_layer": 0.052}, "r2SCAN": {"vacuum_step_hafnia_less_silica_eV": -0.812, "slab_gap_eV": 1.764, "highest_filled_state_shares": {"O": 0.95, "Si": 0.03, "Hf": 0.01, "Zr": 0.01, "V": 0.0}, "lowest_empty_state_shares": {"O": 0.27, "Si": 0.01, "Hf": 0.0, "Zr": 0.01, "V": 0.7}, "threshold_shift_V": -0.605, "largest_force_left_eV_per_angstrom": 0.116, "dopants": {"V": {"effective_coordination_number": 3.96, "oxygen_bond_angstrom": 1.722, "share_of_its_oxygens_on_Si": 0.35, "share_of_its_oxygens_on_Hf": 0.24}, "Zr": {"effective_coordination_number": 5.11, "oxygen_bond_angstrom": 2.065, "share_of_its_oxygens_on_Si": 0.37, "share_of_its_oxygens_on_Hf": 0.26}}, "Si_O_Si_bridges": 40, "oxygens_on_one_Si": 16, "O_O_bonds": 0}, "structure_from_the_learned_potentials": {"cell_angstrom": [10.5, 10.5, 30.0], "elements": "O O O O O O Si O O O O O Si Si O O Si O O Si O O Si Si O O O Si O Si Si O O O O O Si O O O Si O O Si Si Si O Si Si Si Si Si O O Si Si O O O O O Si O O Si O O O O O O O Hf O Hf Hf O Hf Hf Hf O Hf O O O O O O O Hf Hf O Hf Hf O O O O Hf O O O Hf O O O O Hf O O O O O Hf O O O Hf Hf Hf O Hf O O O Hf Hf O O O O O O O O O O Hf Hf O O O Hf O O Zr V Zr O V O O O O V O O O Zr O O O O O O O O O Zr V", "tags": "11011101000011110100001111110101011001101010001011111001111110011000000121112121222212212121211121221121211211122111211112222122112212222121112211111111111111111111111111", "positions_angstrom": [[8.988, 5.341, 16.931], [5.348, 9.696, 16.949], [5.738, 10.232, 6.495], [10.33, 6.032, 14.804], [7.493, 3.535, 18.593], [1.268, 3.931, 14.271], [6.43, 6.566, 7.723], [8.843, 5.517, 10.905], [1.25, 0.537, 7.608], [0.655, 1.933, 5.488], [3.642, 8.702, 6.933], [6.142, 5.999, 9.245], [3.091, 6.146, 12.42], [5.212, 7.008, 10.239], [10.051, 1.368, 9.329], [1.128, 10.139, 12.39], [0.728, 7.141, 8.124], [3.342, 0.341, 10.992], [9.621, 7.134, 5.577], [8.644, 1.46, 8.462], [10.139, 5.967, 7.882], [3.02, 0.403, 5.815], [9.879, 7.244, 13.843], [8.598, 2.0, 15.927], [6.038, 0.43, 14.076], [7.079, 0.317, 10.79], [8.587, 8.283, 10.607], [6.414, 3.301, 17.358], [0.461, 9.756, 5.382], [2.378, 0.714, 12.235], [0.999, 1.764, 8.645], [10.366, 6.786, 19.128], [2.16, 6.698, 7.472], [0.433, 7.2, 9.783], [2.007, 2.262, 12.359], [4.944, 6.432, 7.009], [1.363, 0.512, 5.992], [7.554, 2.402, 9.163], [7.84, 9.542, 12.778], [7.773, 0.113, 8.236], [3.801, 1.248, 9.721], [8.379, 9.39, 6.066], [7.551, 3.02, 11.538], [7.14, 9.61, 7.123], [4.124, 10.233, 6.872], [3.674, 7.267, 7.644], [2.089, 4.958, 11.99], [10.28, 2.947, 6.472], [9.629, 6.993, 10.808], [7.38, 9.233, 11.232], [7.577, 10.432, 14.107], [6.803, 1.941, 10.521], [5.609, 4.689, 17.38], [0.056, 8.493, 7.529], [9.87, 8.713, 6.076], [1.232, 3.698, 12.702], [10.278, 7.124, 12.291], [4.406, 6.276, 11.471], [5.158, 2.048, 10.223], [8.504, 0.991, 17.174], [6.9, 7.25, 16.483], [9.252, 5.818, 6.525], [8.962, 2.128, 7.01], [6.043, 8.289, 10.877], [8.722, 4.176, 11.938], [9.746, 4.379, 5.881], [3.961, 7.389, 9.239], [6.796, 8.162, 7.786], [7.65, 5.815, 6.931], [4.055, 0.388, 8.366], [0.745, 3.134, 7.788], [2.376, 2.057, 9.467], [5.202, 6.631, 23.088], [5.407, 2.076, 17.663], [5.103, 0.492, 18.982], [8.806, 5.434, 18.988], [5.201, 2.747, 24.561], [7.036, 8.047, 20.429], [3.452, 4.043, 24.191], [1.567, 0.303, 19.29], [1.702, 2.747, 24.563], [6.953, 9.294, 24.188], [10.452, 0.264, 22.802], [6.952, 2.793, 22.606], [7.606, 9.032, 18.399], [5.204, 7.999, 24.559], [5.202, 10.439, 24.613], [3.271, 1.625, 18.888], [3.45, 2.792, 22.606], [1.624, 5.567, 19.326], [3.452, 9.293, 24.188], [8.636, 9.379, 20.632], [6.95, 4.043, 24.191], [10.444, 3.019, 20.5], [5.139, 6.894, 20.934], [1.647, 4.154, 20.85], [3.452, 0.265, 22.799], [3.42, 6.94, 18.948], [8.7, 6.629, 23.089], [10.455, 8.043, 22.602], [3.051, 9.426, 18.566], [8.783, 1.619, 20.955], [10.452, 9.291, 24.19], [1.759, 1.622, 20.941], [3.453, 5.516, 22.802], [0.114, 4.274, 18.792], [4.999, 1.581, 20.848], [1.701, 6.629, 23.086], [3.327, 4.434, 19.042], [8.52, 1.202, 14.473], [1.643, 0.846, 17.125], [8.702, 7.998, 24.56], [8.701, 10.44, 24.618], [5.071, 5.558, 19.111], [8.706, 4.148, 20.624], [0.008, 9.535, 18.857], [10.453, 2.791, 22.609], [8.85, 0.327, 19.076], [10.376, 8.246, 20.502], [3.419, 3.036, 20.516], [1.72, 9.404, 20.777], [5.203, 1.38, 23.088], [3.453, 8.042, 22.604], [1.702, 5.189, 24.614], [5.201, 5.189, 24.615], [7.052, 2.793, 20.478], [1.702, 1.379, 23.09], [8.703, 2.748, 24.563], [4.253, 6.864, 16.497], [5.376, 4.081, 20.453], [8.698, 5.189, 24.617], [6.95, 5.515, 22.801], [1.747, 6.882, 20.93], [6.955, 8.044, 22.603], [1.701, 7.997, 24.558], [6.954, 0.267, 22.8], [1.703, 10.438, 24.616], [3.453, 8.287, 20.487], [10.451, 4.043, 24.192], [5.268, 9.299, 20.133], [1.558, 6.228, 17.182], [8.692, 6.873, 20.978], [8.704, 1.38, 23.092], [10.45, 5.515, 22.803], [0.296, 8.565, 14.308], [8.006, 5.578, 15.15], [6.949, 8.844, 16.818], [4.514, 10.174, 15.011], [9.888, 2.941, 15.94], [4.814, 6.663, 14.877], [5.164, 8.211, 14.302], [2.212, 3.461, 16.778], [3.51, 5.92, 13.971], [3.128, 10.477, 13.502], [2.863, 1.956, 17.032], [7.761, 9.496, 15.454], [7.302, 3.086, 15.99], [6.97, 6.444, 19.123], [2.676, 7.839, 17.143], [3.774, 1.411, 15.691], [2.412, 7.694, 12.627], [6.014, 5.539, 14.664], [10.269, 3.584, 11.974], [8.35, 4.582, 13.45], [2.671, 8.854, 15.283], [8.317, 7.287, 14.139], [10.47, 1.582, 19.092], [6.947, 0.994, 19.432], [0.523, 4.542, 16.062], [1.818, 8.98, 13.601]]}, "structure_after_r2SCAN": {"cell_angstrom": [10.5, 10.5, 30.0], "elements": "O O O O O O Si O O O O O Si Si O O Si O O Si O O Si Si O O O Si O Si Si O O O O O Si O O O Si O O Si Si Si O Si Si Si Si Si O O Si Si O O O O O Si O O Si O O O O O O O Hf O Hf Hf O Hf Hf Hf O Hf O O O O O O O Hf Hf O Hf Hf O O O O Hf O O O Hf O O O O Hf O O O O O Hf O O O Hf Hf Hf O Hf O O O Hf Hf O O O O O O O O O O Hf Hf O O O Hf O O Zr V Zr O V O O O O V O O O Zr O O O O O O O O O Zr V", "tags": "11011101000011110100001111110101011001101010001011111001111110011000000121112121222212212121211121221121211211122111211112222122112212222121112211111111111111111111111111", "positions_angstrom": [[9.052, 4.98, 16.812], [5.391, 9.311, 16.783], [5.738, 10.232, 6.495], [10.403, 5.806, 14.749], [7.536, 3.141, 18.45], [1.264, 3.693, 14.127], [6.43, 6.566, 7.723], [8.887, 5.35, 10.826], [1.25, 0.537, 7.608], [0.655, 1.933, 5.488], [3.642, 8.702, 6.933], [6.142, 5.999, 9.245], [3.093, 5.889, 12.331], [5.19, 6.95, 10.231], [10.047, 1.373, 9.321], [1.128, 9.855, 12.302], [0.728, 7.141, 8.124], [3.31, 0.149, 10.9], [9.621, 7.134, 5.577], [8.644, 1.46, 8.462], [10.139, 5.967, 7.882], [3.02, 0.403, 5.815], [9.897, 6.997, 13.804], [8.686, 1.649, 15.819], [6.095, 0.113, 13.939], [7.115, 0.189, 10.769], [8.566, 8.1, 10.488], [6.468, 2.903, 17.206], [0.461, 9.756, 5.382], [2.355, 0.442, 12.166], [0.999, 1.764, 8.645], [10.441, 6.354, 18.976], [2.16, 6.698, 7.472], [0.462, 7.146, 9.774], [1.988, 1.988, 12.292], [4.944, 6.432, 7.009], [1.363, 0.512, 5.992], [7.511, 2.347, 9.162], [7.952, 9.29, 12.676], [7.773, 0.113, 8.236], [3.781, 1.181, 9.74], [8.379, 9.39, 6.066], [7.574, 2.865, 11.531], [7.14, 9.61, 7.123], [4.124, 10.233, 6.872], [3.674, 7.267, 7.644], [2.136, 4.684, 11.85], [10.28, 2.947, 6.472], [9.636, 6.85, 10.752], [7.41, 9.084, 11.156], [7.64, 10.139, 14.01], [6.801, 1.812, 10.525], [5.656, 4.286, 17.202], [0.056, 8.493, 7.529], [9.87, 8.713, 6.076], [1.25, 3.447, 12.564], [10.257, 6.958, 12.24], [4.404, 6.122, 11.398], [5.15, 1.923, 10.288], [8.575, 0.612, 17.04], [6.909, 6.87, 16.328], [9.252, 5.818, 6.525], [8.962, 2.128, 7.01], [6.024, 8.212, 10.873], [8.781, 3.996, 11.847], [9.746, 4.379, 5.881], [3.961, 7.389, 9.239], [6.796, 8.162, 7.786], [7.65, 5.815, 6.931], [4.055, 0.388, 8.366], [0.745, 3.134, 7.788], [2.376, 2.026, 9.481], [5.262, 6.139, 22.921], [5.478, 1.665, 17.525], [5.174, 0.07, 18.84], [8.859, 5.012, 18.888], [5.261, 2.255, 24.394], [7.085, 7.603, 20.28], [3.511, 3.551, 24.024], [1.631, -0.148, 19.126], [1.762, 2.256, 24.397], [7.013, 8.802, 24.022], [10.512, -0.228, 22.636], [7.011, 2.302, 22.44], [7.666, 8.627, 18.222], [5.264, 7.507, 24.392], [5.261, 9.948, 24.446], [3.33, 1.188, 18.721], [3.51, 2.3, 22.44], [1.69, 5.11, 19.176], [3.512, 8.802, 24.022], [8.685, 8.916, 20.465], [7.009, 3.551, 24.024], [10.508, 2.561, 20.344], [5.191, 6.425, 20.771], [1.713, 3.691, 20.693], [3.512, -0.226, 22.632], [3.493, 6.498, 18.781], [8.76, 6.138, 22.922], [10.515, 7.552, 22.436], [3.114, 8.974, 18.414], [8.857, 1.156, 20.779], [10.512, 8.799, 24.023], [1.826, 1.156, 20.774], [3.513, 5.024, 22.635], [0.152, 3.848, 18.659], [5.051, 1.112, 20.683], [1.761, 6.138, 22.92], [3.392, 3.982, 18.889], [8.609, 0.876, 14.359], [1.739, 0.4, 16.949], [8.762, 7.506, 24.393], [8.761, 9.948, 24.451], [5.126, 5.116, 18.962], [8.763, 3.688, 20.494], [0.064, 9.096, 18.702], [10.512, 2.299, 22.442], [8.92, -0.097, 18.92], [10.435, 7.8, 20.344], [3.479, 2.582, 20.362], [1.782, 8.945, 20.614], [5.263, 0.888, 22.922], [3.513, 7.551, 22.438], [1.761, 4.697, 24.447], [5.261, 4.698, 24.449], [7.122, 2.354, 20.324], [1.761, 0.888, 22.924], [8.763, 2.257, 24.397], [4.324, 6.511, 16.333], [5.437, 3.619, 20.284], [8.758, 4.697, 24.45], [7.01, 5.024, 22.634], [1.828, 6.415, 20.766], [7.015, 7.552, 22.437], [1.761, 7.506, 24.391], [7.014, -0.224, 22.634], [1.762, 9.947, 24.45], [3.517, 7.825, 20.336], [10.51, 3.552, 24.026], [5.335, 8.84, 19.954], [1.645, 5.802, 17.052], [8.747, 6.398, 20.793], [8.764, 0.889, 22.925], [10.509, 5.024, 22.636], [0.289, 8.339, 14.281], [8.029, 5.287, 15.079], [6.976, 8.468, 16.669], [4.572, 9.828, 14.85], [9.983, 2.57, 15.842], [4.891, 6.318, 14.72], [5.223, 7.866, 14.13], [2.223, 3.045, 16.631], [3.551, 5.596, 13.854], [3.129, 10.183, 13.404], [2.919, 1.56, 16.875], [7.795, 9.167, 15.331], [7.378, 2.704, 15.856], [7.017, 6.034, 18.95], [2.73, 7.44, 17.004], [3.86, 1.068, 15.537], [2.36, 7.393, 12.567], [6.066, 5.164, 14.487], [10.308, 3.366, 11.802], [8.489, 4.36, 13.378], [2.729, 8.508, 15.139], [8.333, 7.009, 14.088], [10.55, 1.144, 18.92], [7.012, 0.567, 19.275], [0.555, 4.217, 15.943], [1.798, 8.699, 13.539]]}, "run_times": ["melt and quench of 2 cells with the learned potential PET-MAD, 64 runs (170 atoms): 2,926 to 6,431 s each on 4 vCPUs (AMD EPYC, Intel Xeon).", "r²SCAN relaxation, 128 runs (170 atoms): 110 to 1,240 s each on 16 vCPUs (AMD EPYC, Intel Xeon).", "HSE06 single point, 3 runs (170 atoms): 637 to 2,384 s each on 16 vCPUs (AMD EPYC, Intel Xeon)."]}